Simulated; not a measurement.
{"formula": "GaTi2V2S8", "space_group": "Imm2", "property": "altermagnetism and spin splitting", "method": {"name": "r²SCAN", "program": "dft", "known_error": "Its classing of a given order agreed with a second analysis for all 137 antiferromagnets in our tests, so it is as sure as the calculated order and structure."}, "notes": ["These values belong to the calculated collinear order, which may well not be the real one, and another order would have others.", "The remaining notes are on the crystal's structure and ground state.", "r²SCAN can give a metal moments that are too large, or that the real one lacks, and can choose the wrong order."], "caution": "The crystal's structure or ground state is in some doubt; see the notes after the results.", "values": {"is_altermagnet": false, "largest_spin_moment_within_a_sphere_μB": 1.74, "best_other_order_less_best_altermagnet_meV_per_magnetic_atom": -141}, "structure": {"cell": {"a": 6.979, "b": 7.026, "c": 9.966}, "sites": [["Ga", "2a", 0, 0, 0], ["Ti", "4d", 0, 0.2281, 0.3858], ["V", "4c", 0.2188, 0, 0.6064], ["S", "4c", 0.244, 0, 0.3669], ["S", "4c", 0.2599, 0, 0.858], ["S", "4d", 0, 0.2558, 0.6171], ["S", "4d", 0, 0.2737, 0.1262]], "relaxed_in": "r²SCAN", "starting_structure": "a calculated one from the Materials Project"}, "ground_state": {"method": "r²SCAN", "program": "dft", "energy_above_hull_meV_per_atom": 0, "magnetic_order": "antiferromagnetic"}, "notes_on_the_results": {"notes": ["In the calculated order, spins are parallel out to 3.92 Å, and opposed in all of the V–V pairs at 6.11 Å and in none at 6.98 Å. The real crystal's pattern can be another.", "It isn't an altermagnet, since a translation takes one spin's atoms to the other's, which makes the two spins' bands the same at every k-point. Of the orders that were searched, the best altermagnet lies 141 meV per V higher. That compares the best order of each sort on the structure and k-points of the search's rougher runs, and so leaves out what each gains by relaxing.", "The remaining notes are on the crystal's structure and ground state.", "The ground state's bands, in r²SCAN, touch or overlap only slightly, and that functional can close a real gap."]}}